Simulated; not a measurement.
{"formula": "Na(C2H5O2N)(NO3)", "space_group": "Cc", "property": "orbital make-up of the electronic states", "method": {"name": "r²SCAN, with Löwdin's projections of the states", "program": "our DFT code", "known_error": "In our tests on 61 crystals, our DFT code and VASP agreed within 0.05 eV on a centre and 1 point on a share nine times in ten, but another choice of orbitals often changes a share by 10 to 60% of itself, and typically moves a centre by 0.1 eV, or by 0.3 for an early metal's d and 0.7 for a metal's p."}, "notes": ["Our DFT code projects the states on free atoms' orbitals, made orthogonal by Löwdin's method, and our own script averages over energy, so counts and shares are approximate.", "A shell's centre is the mean energy of the middle 80% of its filled states, over all its element's atoms, and its marks are the means around their 10% and 90% points. Its count includes its share of the bonds, so a formally empty shell has one too.", "What a shell has below the lowest energy that is counted, as in the 2s bands of N, O and F, is left out, so its count can be short.", "Energies are from the valence-band top, and states are counted down to −12 eV. A shell may have gaps between its marks, so its centre is a mean and needn't be a level. Weight in a distant band can pull a mark far out, and the centre too.", "The shares of the highest filled and the lowest empty state are means over any states that are degenerate with them. Those within 0.3 eV can differ, since a flatter band nearby can outweigh that state.", "The rest of the states lies in shells that aren't named, such as most elements' outer s, or in no orbital, as between the atoms. Most metals' empty p shells aren't projected on, so their neighbours' counts and shares take in part of that weight.", "The remaining notes are on the crystal's structure and ground state.", "The gap in r²SCAN is typically 20 to 30% too narrow, by our tests."], "values": {"filled_shells": {"C 2p": {"electrons_per_atom": 2.3, "centre_eV": -5.49, "lower_mark_eV": -8.4, "upper_mark_eV": -2.5}, "O 2p": {"electrons_per_atom": 4.6, "centre_eV": -2.97, "lower_mark_eV": -7.8, "upper_mark_eV": -0.5}, "N 2p": {"electrons_per_atom": 2.8, "centre_eV": -7.43, "lower_mark_eV": -8.7, "upper_mark_eV": -4.7}, "H 1s": {"electrons_per_atom": 0.5, "centre_eV": -6.28, "lower_mark_eV": -8.8, "upper_mark_eV": -3.4}}, "shares_within_0.3_eV_of_the_valence_band_top_percent": {"O 2p": 99}, "shares_within_0.3_eV_of_the_conduction_band_bottom_percent": {"O 2p": 56, "N 2p": 37, "H 1s": 1, "C 2p": 1, "the rest": 5}, "shares_of_the_highest_filled_state_percent": {"O 2p": 100}, "shares_of_the_lowest_empty_state_percent": {"O 2p": 52, "N 2p": 36, "H 1s": 5, "C 2p": 1, "the rest": 7}}, "structure": {"cell": {"a": 14.257, "b": 5.23, "c": 9.041, "beta": 119.05}, "sites": [["Na", "4a", 0, 0.2454, 0], ["C", "4a", 0.2216, 0.3073, 0.7894], ["C", "4a", 0.2416, 0.4084, 0.2853], ["O", "4a", 0.0083, 0.0333, 0.277], ["O", "4a", 0.1835, 0.2959, 0.1479], ["O", "4a", 0.3158, 0.3088, 0.4169], ["O", "4a", 0.4831, 0.2378, 0.9551], ["O", "4a", 0.4901, 0.0542, 0.7456], ["N", "4a", 0.2855, 0.1978, 0.9607], ["N", "4a", 0.4938, 0.2529, 0.8253], ["H", "4a", 0.1369, 0.271, 0.7438], ["H", "4a", 0.2436, 0.2099, 0.7039], ["H", "4a", 0.2473, 0.2233, 0.0324], ["H", "4a", 0.2989, 0.0034, 0.9513], ["H", "4a", 0.3584, 0.2875, 1.0208]], "relaxed_in": "r²SCAN", "starting_structure": "a measured one from the Crystallography Open Database"}, "ground_state": {"method": "r²SCAN", "program": "our DFT code", "energy_above_hull_meV_per_atom": 343, "magnetic_order": "none"}, "run_times": {"this_property": ["Our DFT code, r²SCAN single point with density of states (30 atoms, 6×6×6 k-mesh, 12×12×12 k-mesh for the density of states): 2.3 min on 16 vCPUs (AMD EPYC)."]}}